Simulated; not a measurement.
{"formula": "TiNi", "space_group": "Pm-3m", "property": "relaxed structure and ground state", "method": {"name": "r²SCAN+D3", "program": "dft", "in_general": "The crystal is relaxed with density functional theory in a plane-wave PAW code, using r²SCAN+D3, with spin. That is r²SCAN, a meta-GGA functional, with the D3(BJ) correction for dispersion forces. DFT starts from a learned potential's guess (PET-MAD or PET-OMat) where that lies near the starting structure, and from the starting structure too where the guess goes far. A few collinear magnetic orders are tried wherever a moment survives, and the relaxation keeps the starting symmetry unless such an order lowers it. All this is at 0 K, for perfectly ordered crystals, without zero-point energy, spin–orbit coupling or a Hubbard U. D3 adds an attraction between pairs of atoms, whose strength goes by their elements and their numbers of neighbours. It is used with Becke–Johnson damping and without its three-body term. D4 has one, but its pair terms differ too, since they depend on charges and have other fitted numbers. In the binding between layers, chains or molecules, that difference outweighed the triples in about half of 38 crystals that we compared. For some elements the pairs' strength can change abruptly with the number of neighbours, which put steps of up to 75 meV per atom in the energies of their measured crystals as we scaled the cells. Such steps turned up with Cr, Mn, Fe, Co, Ni, Ge, Mo, Tc, Ru, Pd, In, Sn, W, Re, Tl and Pb, though seldom with some of them."}, "notes": ["The dispersion term of r²SCAN+D3 can change abruptly with an atom's number of neighbours. As we scaled measured crystals' cells, this put steps of up to 15 meV per atom in the energies of some with Ni. We didn't check this crystal or its elements' references for such a step. One could make its cell and energy wrong."], "structure": {"cell": {"a": 2.97}, "sites": [["Ti", "1a", 0, 0, 0], ["Ni", "1b", 0.5, 0.5, 0.5]], "relaxed_in": "r²SCAN+D3", "starting_structure": "a calculated one from the Materials Project", "before_relaxation": {"space_group": "Pm-3m", "cell": {"a": 2.988}, "sites": [["Ti", "1a", 0, 0, 0], ["Ni", "1b", 0.5, 0.5, 0.5]]}}, "values": {"volume_Å3_per_atom": 13.1, "density_g_per_cm3": 6.75, "formation_energy_eV_per_atom": -0.336, "band_gap_eV": 0.0, "magnetic_order": "none"}, "notes_on_the_results": {"notes": ["Relaxed TiNi: space group Pm-3m, 2 atoms in the primitive cell, 13.10 Å³ per atom, 6.75 g/cm³", "Neighbours: Ti has 8 Ni at 2.57 Å and 6 Ti at 2.97 Å. Ni has 8 Ti at 2.57 Å and 6 Ni at 2.97 Å.", "Formation energy: −0.336 eV per atom, from ω-Ti (space group P6/mmm; r²SCAN+D3 puts this form 22 meV per atom lower than hcp Ti) and ferromagnetic fcc Ni (space group Fm-3m).", "Magnetism: no moments. No lower state came from starting with parallel or opposed spins. The first, coarse run had moments, which died in the relaxation.", "Band gap (r²SCAN+D3): none, so it is a metal. The density of states at the Fermi level, averaged over about 0.1 eV, is 1.22 per eV per atom."]}, "run_times": {"this_calculation": ["r²SCAN+D3 single point, 12 runs: from 2 s (2 atoms, 2,048 k-points, light settings) to 37 s (4 atoms, 1,024 k-points, spin-polarised, light settings) on 4 vCPUs, summing to 3.2 min.", "r²SCAN+D3 relaxation, 3 runs (2 atoms): from 7 s (8,788 k-points, 3 steps) to 85 s (3,456 k-points, spin-polarised, 4 steps) on 4 vCPUs, summing to 1.9 min.", "r²SCAN+D3 single point with band energies (2 atoms, 13×13×13 k-mesh, bands at 288 k-points): 2 s on 4 vCPUs (AMD EPYC).", "s-dftd3, D3 dispersion energies at several volumes (2 atoms): 1 s on 4 vCPUs (AMD EPYC).", "Together these used 21 vCPU-minutes."]}}